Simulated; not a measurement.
{"formula": "TlCl", "space_group": "Pm-3m", "property": "the band gap in LAK, TASK, mTASK or HLE17, semilocal stand-ins for a hybrid", "method": {"name": "a meta-GGA made for gaps, starting from the crystal as relaxed in r²SCAN+rVV10", "program": "VASP 6.6.1", "settings": {"functional": "TASK"}, "run_in": "TASK", "in_general": "Each meta-GGA is self-consistent on the ground state's structure and magnetic order, without spin–orbit coupling. In our tests against measured gaps, mean errors for s–p semiconductors and wide-gap insulators were: TASK +0.1 and −0.5 eV, mTASK +0.4 and +0.5, LAK −0.2 and −2.4, HLE17 −0.3 and −1.7, and r²SCAN −0.6 and −2.5. All were low for oxides with empty d shells, and TASK averaged −0.7 in oxides and fluorides. VASP gives the levels, and our own scripts find the band edges. Any check in GPAW calls Libxc through a wrapper of our own for LAK and HLE17, and makes some of its PAW files afresh.", "caveats": ["With Tl, Pb or Bi, TASK's gaps lay 0.9 eV over the measured ones on average in our 15 tests, partly for want of spin–orbit coupling."]}, "notes": ["With Tl, Pb or Bi, TASK's gaps lay 0.9 eV over the measured ones on average in our 15 tests, partly for want of spin–orbit coupling."], "values": {"band_gap_in_TASK_in_eV": 3.73, "excess_of_the_least_direct_gap_over_the_band_gap_in_TASK_in_eV": 0}, "structure": {"cell": {"a": 3.794}, "sites": [["Tl", "1a", 0, 0, 0], ["Cl", "1b", 0.5, 0.5, 0.5]], "relaxed_in": "r²SCAN+rVV10", "starting_structure": "a measured one from the Crystallography Open Database"}, "notes_on_the_results": {"notes": ["Band gap in TASK, by VASP, on the structure that r²SCAN+rVV10 gave: 3.73 eV, direct, at X.", "Band gap in r²SCAN+rVV10 itself, by our DFT code in the ground state: 2.36 eV, direct, at X."]}, "run_times": {"this_calculation": ["VASP, TASK ground state and band-edge search (2 atoms, 256 k-points): 46 s on 16 vCPUs (Intel Xeon)."]}}